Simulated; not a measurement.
{"case": "Fe as an interstitial at the interface of SiO₂ on Si(001), graded model", "method": "The results below are calculated by density functional theory, and not measured. Each follows the name of its functional. The learned potential PET-MAD relaxed 230 starting structures. From its lowest, the roomiest holes and displacements of the best, r²SCAN in our DFT code (PAW, 500 eV, Gaussian smearing of 0.1 eV) relaxed 44 to 0.02 eV/Å on a shifted 3×3 k-mesh, and gave the listed sites' values on 6×6. The slab has a dipole correction. Its two ends are held, at the distance that PET-MAD's relaxation or else the clean cell gave, unless r²SCAN's stress across it was over 0.3 GPa and so reset that. HSE06, also in our DFT code, ran on the whole cell at r²SCAN's structures. Its value is its difference from r²SCAN on 3×3, added to r²SCAN's. Taking that on 2×2 instead moves the energies and shifts that are given by up to 0.01 eV. For the lower density, only each region's lowest site, and any undistorted rival of a distorted one, were relaxed again by r²SCAN in a wider cell, with spin where they had it and values on 3×3. The meshes leave a change of under about 0.03 eV between the densities unresolved. A site has spin only where a moment is given, but HSE06 also allows it on the others that have no wide gap. Nothing has spin–orbit coupling.", "check_against_measurements": "This method failed its check against measurements: at Si/SiO₂, r²SCAN missed six segregation energies from silicon's interior by 0.46 eV (root mean square), binding all five donors and acceptors 0.4 to 0.5 eV too weakly, and HSE06 did no better. Four energies that involve the oxide's interior put the dopant 2.5 to 4.6 eV too high there, and five potential steps missed measured changes in the band offset, mostly at unknown densities of dopant, by 1.06 eV, against 0.64 eV for guessing no change. No measurement tested the offsets themselves, which site is lowest, or any interface but SiO₂ on Si and on SiC.", "numerical_checks": "In 13 cases at insulators, r²SCAN single points in VASP came within 0.06 eV of our DFT code's for one segregation energy each and any shift, and a finer k-mesh moved those by up to 0.03 eV. A longer search found one lower site for that energy, of N by 0.18 eV, and a form of Se in Si that only a dense sheet can take.", "limits": "This is one ordered interface at 0 K, with one dopant atom in each cell. It has no steps, dislocations, vacancies, clusters or second phases, which can dominate a real sample, and nothing tests whether so much of the dopant would dissolve.", "interface": "Calculated figures here are r²SCAN's, unless another method is named. The slab has 30 Å of Si(001), at r²SCAN's lattice constant (a = 5.444 Å), under 15 Å of SiO₂. The oxide is one small network of SiO₄ tetrahedra, of about 2.1 g/cm³ on average, which stands in for the glass but repeats with the cell. The middle of its widest cage is about 3.1 Å from the nearest atom. No bond dangles, and hydrogen closes both outer faces. The cell has four Si atoms that bond both to O and to the semiconductor, with which they are counted. They lie over 2.4 Å of height, and of them one has one O neighbour, two have two O neighbours and one has three O neighbours. One O atom bridges two of them. It is from 256 networks that were annealed by switching bonds under a model of springs. Of the denser ones with this bonding, the learned potential PET-MAD picked and annealed four of low energy, and r²SCAN's energies chose among those. A real interface has many local structures, and this is only one. It was relaxed in r²SCAN with its top free, and its outer atoms at both ends are held from then on. Two dozen coolings of 3 ps with PET-MAD, which began at 700 to 1900 K, all returned to it.", "definitions": "The segregation energy is that of the cell with Fe on the lowest site found at the interface, less that with it on the lowest found in one side's interior, both as an interstitial. It is negative where the dopant prefers the interface, which reaches from about 3.1 Å under the boundary to 3.5 Å over it. The boundary is the height at which Si, below, meets SiO₂. The energies in sites count from that lowest site at the interface. Every cell is neutral and has one dopant, so in an interior too the dopants form a sheet. Its carriers can pass to the other side, 1 to 2 nm away, so that reference isn't a bulk crystal's at a set Fermi level. The shift, or potential step, is the rise that the dopant gives to the bands of SiO₂ against those of Si, from the electrostatic potential at each side's deep atoms. Fe was also tried in place of O or Si, with DFT only where the potential put that near the lowest. Sites that replace different atoms are compared at the chemical potentials that the crystals Si and SiO₂ set, which is the oxygen-poor limit, with silica or germania in the quartz form.", "dopant_density_in_1e14_per_cm2": 1.69, "segregation_energy_eV": {"from the interior of Si": {"r2SCAN": 0.08, "HSE06": 0.23}, "from the interior of SiO₂": {"r2SCAN": null, "HSE06": null}}, "potential_step_eV": {"r2SCAN": -0.12, "HSE06": -0.1}, "lowest_site_at_the_interface": {"relaxed_in": "r2SCAN", "place": "the interface", "sort": "as an interstitial", "height_over_the_boundary_A": -2.7, "neighbours": "9 Si at 2.19 to 2.76 Å", "moment_muB": {"r2SCAN": 2.0}}, "partition_energy_eV": {"inside SiO₂ less inside Si": {"r2SCAN": null, "HSE06": null}}, "at_a_lower_density_in_r2SCAN": {"dopant_density_in_1e14_per_cm2": 0.84, "segregation_energy_eV": {"from the interior of Si": 0.09, "from the interior of SiO₂": null}, "potential_step_eV": -0.07, "neighbours_at_the_interface": "9 Si at 2.18 to 2.76 Å"}, "sites": [{"relaxed_in": "r2SCAN", "place": "the interior of Si", "sort": "as an interstitial", "height_over_the_boundary_A": -14.7, "neighbours": "10 Si at 2.38 to 2.73 Å", "moment_muB": {"r2SCAN": 2.0}, "counts_as_the_interface": false, "energy_eV": {"r2SCAN": -0.08}}, {"relaxed_in": "r2SCAN", "place": "the interior of Si", "sort": "as an interstitial", "height_over_the_boundary_A": -13.4, "neighbours": "10 Si at 2.38 to 2.74 Å", "moment_muB": {"r2SCAN": 2.0}, "counts_as_the_interface": false, "energy_eV": {"r2SCAN": -0.08, "HSE06": -0.23}}, {"relaxed_in": "r2SCAN", "place": "the interface", "sort": "as an interstitial", "height_over_the_boundary_A": -3.1, "neighbours": "6 Si at 2.27 to 2.40 Å", "moment_muB": {"r2SCAN": 2.0}, "counts_as_the_interface": true, "energy_eV": {"r2SCAN": 0.35}, "potential_step_eV": {"r2SCAN": -0.02}}, {"relaxed_in": "r2SCAN", "place": "the interface", "sort": "as an interstitial", "height_over_the_boundary_A": -3.0, "neighbours": "6 Si at 2.26 to 2.54 Å", "moment_muB": {"r2SCAN": 2.0}, "counts_as_the_interface": true, "energy_eV": {"r2SCAN": 0.33}, "potential_step_eV": {"r2SCAN": -0.03}}, {"relaxed_in": "r2SCAN", "place": "the interface", "sort": "as an interstitial", "height_over_the_boundary_A": -2.7, "neighbours": "9 Si at 2.19 to 2.76 Å", "moment_muB": {"r2SCAN": 2.0}, "counts_as_the_interface": true, "energy_eV": {"r2SCAN": 0.0, "HSE06": 0.0}, "potential_step_eV": {"r2SCAN": -0.12, "HSE06": -0.1}}, {"relaxed_in": "r2SCAN", "place": "the interface", "sort": "as an interstitial", "height_over_the_boundary_A": -2.6, "neighbours": "6 Si at 2.28 to 2.76 Å", "moment_muB": {"r2SCAN": 2.0}, "counts_as_the_interface": true, "energy_eV": {"r2SCAN": 0.36}, "potential_step_eV": {"r2SCAN": -0.06}}, {"relaxed_in": "r2SCAN", "place": "the interior of SiO₂", "sort": "in place of O", "height_over_the_boundary_A": 8.5, "neighbours": "1 O at 2.13 Å and 2 Si at 2.22 to 2.23 Å", "replaces_atom": 128, "moved_off_that_site_A": 1.1, "moment_muB": {"r2SCAN": 2.0}, "counts_as_the_interface": false, "energy_eV": {"r2SCAN": 2.44}, "raises_the_upper_ends_levels_against_the_lowers_by_eV": {"r2SCAN": -0.85}}, {"relaxed_in": "r2SCAN", "place": "the interior of SiO₂", "sort": "in place of O", "height_over_the_boundary_A": 8.8, "neighbours": "1 O at 2.07 Å and 2 Si at 2.21 to 2.22 Å", "replaces_atom": 137, "moved_off_that_site_A": 1.3, "moment_muB": {"r2SCAN": 2.0}, "counts_as_the_interface": false, "energy_eV": {"r2SCAN": 2.53}}, {"relaxed_in": "r2SCAN", "place": "the interior of SiO₂", "sort": "as an interstitial", "height_over_the_boundary_A": 9.7, "neighbours": "1 O at 2.26 Å", "moment_muB": {"r2SCAN": 4.1}, "counts_as_the_interface": false, "energy_eV": {"r2SCAN": 2.88}, "raises_the_upper_ends_levels_against_the_lowers_by_eV": {"r2SCAN": -1.04}}, {"relaxed_in": "r2SCAN", "place": "the interior of SiO₂", "sort": "as an interstitial", "height_over_the_boundary_A": 9.8, "neighbours": "2 O at 2.25 to 2.62 Å", "moment_muB": {"r2SCAN": 4.2}, "counts_as_the_interface": false, "energy_eV": {"r2SCAN": 2.87}, "raises_the_upper_ends_levels_against_the_lowers_by_eV": {"r2SCAN": -1.22}}], "change_in_an_electrons_potential_energy": {"about": "In r²SCAN, with the dopant on that lowest site: the median over the other atoms in slices of 4 Å, against the deep atoms of Si.", "height_over_the_boundary_A": [-29, -26, -22, -17, -13, -10, -7, -2, 2, 6, 10, 14], "eV": [0.0, 0.0, 0.0, 0.0, 0.0, -0.01, -0.01, -0.06, -0.1, -0.12, -0.13, -0.13]}, "why_null": ["For r²SCAN's segregation energy from SiO₂, HSE06's segregation energy from SiO₂, r²SCAN's partition energy, HSE06's partition energy and the lower density's energy from SiO₂: inside SiO₂ the dopant trades charge with Si, so that its energy there is largely that of charging the slab, and depends on its depth."], "structures": {"about": "Cartesian positions in Å, both relaxed in r²SCAN. The doped one has the lowest site at the interface, and began from PET-MAD's relaxed structure. Atoms count from 1.", "cell": [[7.6995, 0.0, 0.0], [0.0, 7.6995, 0.0], [0.0, 0.0, 59.8779]], "boundary_z": 37.13, "held_atoms": [81, 82, 83, 84, 85, 86, 87, 88, 89, 90, 91, 92, 93, 94, 95, 96, 101, 103, 118, 119, 120, 121, 125, 127, 134, 141, 150, 156, 159], "clean": ["Si 2.568 6.388 47.371", "Si 4.030 1.431 51.737", "Si 6.597 5.967 43.542", "Si 6.561 5.600 51.780", "Si 5.787 2.005 34.659", "Si 5.857 5.680 34.618", "Si 1.823 2.038 34.635", "Si 1.973 5.717 34.680", "Si 5.777 3.834 33.173", "Si 5.808 0.004 33.382", "Si 1.896 0.014 33.392", "Si 1.933 3.883 33.189", "Si 3.851 3.862 31.847", "Si 3.850 0.024 32.026", "Si 0.005 7.698 31.972", "Si 0.009 3.863 31.849", "Si 3.856 1.898 30.569", "Si 3.845 5.834 30.579", "Si 0.018 1.902 30.561", "Si 7.693 5.812 30.549", "Si 5.783 1.913 29.209", "Si 5.764 5.813 29.202", "Si 1.937 1.907 29.198", "Si 1.928 5.809 29.204", "Si 5.772 3.861 27.868", "Si 5.777 0.014 27.820", "Si 1.929 0.007 27.816", "Si 1.933 3.859 27.865", "Si 3.853 3.858 26.494", "Si 3.854 0.010 26.463", "Si 0.002 0.010 26.465", "Si 0.002 3.861 26.503", "Si 3.851 1.941 25.117", "Si 3.854 5.776 25.119", "Si 0.001 1.944 25.123", "Si 0.002 5.775 25.122", "Si 5.777 1.939 23.759", "Si 5.778 5.777 23.758", "Si 1.925 1.939 23.759", "Si 1.927 5.778 23.760", "Si 5.777 3.857 22.392", "Si 5.778 0.008 22.403", "Si 1.926 0.008 22.404", "Si 1.927 3.858 22.393", "Si 3.852 3.857 21.034", "Si 3.852 0.007 21.042", "Si 0.002 0.007 21.040", "Si 0.002 3.857 21.033", "Si 3.852 1.929 19.677", "Si 3.851 5.783 19.677", "Si 0.002 1.930 19.676", "Si 0.002 5.783 19.676", "Si 5.776 1.929 18.315", "Si 5.776 5.781 18.315", "Si 1.927 1.929 18.315", "Si 1.927 5.781 18.315", "Si 5.776 3.855 16.956", "Si 5.776 0.005 16.953", "Si 1.927 0.005 16.953", "Si 1.927 3.855 16.956", "Si 3.851 3.854 15.594", "Si 3.851 0.004 15.593", "Si 0.001 0.004 15.593", "Si 0.001 3.854 15.595", "Si 3.851 1.929 14.233", "Si 3.851 5.778 14.233", "Si 0.001 1.929 14.233", "Si 0.001 5.778 14.233", "Si 5.776 1.928 12.872", "Si 5.776 5.777 12.872", "Si 1.926 1.928 12.872", "Si 1.926 5.777 12.872", "Si 5.775 3.852 11.512", "Si 5.775 0.002 11.512", "Si 1.926 0.002 11.512", "Si 1.926 3.852 11.512", "Si 3.850 3.850 10.153", "Si 3.850 0.000 10.153", "Si 0.001 0.000 10.153", "Si 0.001 3.850 10.153", "Si 3.850 1.925 8.796", "Si 3.850 5.775 8.796", "Si 0.000 1.925 8.796", "Si 0.000 5.775 8.796", "Si 5.775 1.925 7.435", "Si 5.775 5.775 7.435", "Si 1.925 1.925 7.435", "Si 1.925 5.775 7.435", "H 5.775 0.771 6.500", "H 5.775 3.079 6.500", "H 5.775 6.929 6.500", "H 5.775 4.621 6.500", "H 1.925 3.079 6.500", "H 1.925 0.771 6.500", "H 1.925 4.621 6.500", "H 1.925 6.929 6.500", "Si 0.177 2.586 46.601", "Si 3.782 2.265 35.870", "Si 1.968 2.787 40.351", "Si 0.054 5.089 35.896", "Si 3.562 6.149 51.914", "Si 5.222 1.011 42.719", "Si 6.892 2.528 52.227", "Si 1.234 5.495 49.870", "Si 0.532 6.769 38.531", "Si 7.414 2.028 38.225", "Si 2.135 0.528 42.471", "Si 7.648 2.681 35.967", "Si 1.035 5.633 41.309", "Si 4.875 1.760 39.806", "Si 5.565 3.366 44.715", "Si 3.322 1.233 48.821", "Si 3.211 3.492 46.707", "Si 3.588 7.570 38.010", "Si 0.654 2.492 49.526", "Si 0.760 7.583 45.197", "Si 3.961 5.340 35.943", "H 6.819 6.610 52.815", "H 3.142 5.327 53.054", "H 0.042 1.942 53.266", "H 2.922 2.355 52.011", "O 1.807 4.256 40.994", "O 3.630 0.902 42.907", "O 3.693 2.490 47.881", "O 3.697 7.689 52.402", "O 5.963 2.483 38.836", "O 7.405 2.079 50.753", "O 7.341 6.458 44.896", "O 5.580 4.763 43.894", "O 7.361 0.404 38.304", "O 3.516 2.643 39.888", "O 1.212 0.543 43.791", "O 2.082 7.198 38.421", "O 7.496 5.895 50.487", "O 1.323 6.080 48.367", "O 2.015 6.887 45.939", "O 6.767 3.418 45.792", "O 3.627 1.186 37.077", "O 0.258 6.149 39.990", "O 1.409 3.886 49.855", "O 2.456 6.091 50.737", "O 4.260 1.256 50.134", "O 0.161 1.038 46.144", "O 1.773 1.347 49.299", "O 3.419 5.029 47.173", "O 0.106 5.670 37.434", "O 1.650 3.222 46.357", "O 7.663 5.383 42.481", "O 4.461 0.262 39.309", "O 5.377 2.005 52.412", "O 2.099 6.760 41.785", "O 1.592 1.641 41.432", "O 5.844 7.239 42.902", "O 5.568 1.587 41.251", "O 5.809 2.067 43.785", "O 6.939 4.140 52.375", "O 3.506 7.542 48.014", "O 4.115 3.218 45.406", "O 4.997 5.633 51.344", "O 0.955 2.624 39.094", "O 4.197 6.286 37.255", "O 3.854 3.791 36.489", "O 7.491 2.657 48.172"], "doped": ["Si 2.570 6.386 47.372", "Si 4.030 1.431 51.737", "Si 6.592 5.970 43.557", "Si 6.561 5.600 51.780", "Si 5.793 1.949 34.591", "Si 5.848 5.746 34.545", "Si 1.810 1.983 34.580", "Si 1.968 5.788 34.597", "Si 5.757 3.835 33.090", "Si 5.780 0.014 33.242", "Si 1.921 0.031 33.253", "Si 1.959 3.883 33.107", "Si 3.853 3.873 31.743", "Si 3.848 0.036 31.877", "Si 0.004 7.708 31.871", "Si 0.011 3.873 31.734", "Si 3.856 1.913 30.445", "Si 3.846 5.842 30.457", "Si 0.015 1.908 30.463", "Si 7.695 5.825 30.453", "Si 5.790 1.928 29.097", "Si 5.773 5.815 29.093", "Si 1.928 1.923 29.089", "Si 1.921 5.811 29.093", "Si 5.778 3.870 27.751", "Si 5.776 0.022 27.714", "Si 1.931 0.016 27.711", "Si 1.927 3.868 27.748", "Si 3.853 3.865 26.383", "Si 3.854 0.017 26.354", "Si 0.002 0.017 26.358", "Si 0.002 3.868 26.381", "Si 3.852 1.947 25.007", "Si 3.854 5.783 25.008", "Si 0.002 1.947 25.009", "Si 0.003 5.786 25.007", "Si 5.777 1.943 23.645", "Si 5.778 5.784 23.645", "Si 1.926 1.944 23.646", "Si 1.929 5.785 23.646", "Si 5.778 3.863 22.279", "Si 5.777 0.013 22.287", "Si 1.928 0.013 22.288", "Si 1.927 3.863 22.280", "Si 3.852 3.861 20.919", "Si 3.852 0.012 20.924", "Si 0.003 0.011 20.925", "Si 0.003 3.861 20.918", "Si 3.852 1.934 19.559", "Si 3.852 5.787 19.560", "Si 0.002 1.934 19.560", "Si 0.002 5.787 19.559", "Si 5.777 1.932 18.198", "Si 5.776 5.784 18.198", "Si 1.927 1.932 18.197", "Si 1.927 5.784 18.198", "Si 5.776 3.858 16.837", "Si 5.776 0.008 16.835", "Si 1.927 0.008 16.835", "Si 1.927 3.858 16.837", "Si 3.851 3.856 15.474", "Si 3.851 0.006 15.473", "Si 0.002 0.006 15.473", "Si 0.002 3.856 15.474", "Si 3.851 1.931 14.112", "Si 3.851 5.780 14.112", "Si 0.001 1.931 14.112", "Si 0.001 5.780 14.112", "Si 5.776 1.929 12.750", "Si 5.776 5.778 12.750", "Si 1.926 1.929 12.750", "Si 1.926 5.778 12.750", "Si 5.775 3.853 11.389", "Si 5.775 0.003 11.389", "Si 1.925 0.003 11.389", "Si 1.925 3.853 11.389", "Si 3.850 3.851 10.029", "Si 3.850 0.001 10.029", "Si 0.000 0.001 10.029", "Si 0.000 3.851 10.029", "Si 3.850 1.925 8.670", "Si 3.850 5.775 8.670", "Si 0.000 1.925 8.670", "Si 0.000 5.775 8.670", "Si 5.775 1.925 7.309", "Si 5.775 5.775 7.309", "Si 1.925 1.925 7.309", "Si 1.925 5.775 7.309", "H 5.775 0.771 6.375", "H 5.775 3.079 6.375", "H 5.775 6.929 6.375", "H 5.775 4.621 6.375", "H 1.925 3.079 6.375", "H 1.925 0.771 6.375", "H 1.925 4.621 6.375", "H 1.925 6.929 6.375", "Si 0.175 2.589 46.600", "Si 3.784 2.278 35.785", "Si 1.965 2.747 40.373", "Si 0.047 5.403 35.863", "Si 3.562 6.149 51.914", "Si 5.219 1.011 42.714", "Si 6.892 2.528 52.227", "Si 1.234 5.494 49.871", "Si 0.561 6.782 38.591", "Si 7.404 2.010 38.288", "Si 2.147 0.484 42.483", "Si 7.645 2.385 35.978", "Si 1.081 5.572 41.370", "Si 4.862 1.748 39.786", "Si 5.561 3.368 44.711", "Si 3.320 1.231 48.821", "Si 3.209 3.490 46.705", "Si 3.591 7.594 37.942", "Si 0.654 2.491 49.526", "Si 0.756 7.581 45.202", "Si 3.948 5.354 35.858", "H 6.819 6.610 52.815", "H 3.142 5.327 53.054", "H 0.042 1.942 53.266", "H 2.922 2.355 52.011", "O 1.828 4.170 41.116", "O 3.628 0.904 42.924", "O 3.689 2.489 47.880", "O 3.697 7.689 52.402", "O 5.946 2.508 38.837", "O 7.405 2.079 50.753", "O 7.332 6.458 44.913", "O 5.565 4.773 43.905", "O 7.345 0.401 38.516", "O 3.500 2.622 39.877", "O 1.205 0.530 43.790", "O 2.080 7.265 38.380", "O 7.496 5.895 50.487", "O 1.324 6.076 48.367", "O 2.014 6.889 45.941", "O 6.764 3.416 45.787", "O 3.660 1.210 37.012", "O 0.369 6.061 40.009", "O 1.408 3.884 49.858", "O 2.456 6.091 50.737", "O 4.260 1.256 50.134", "O 0.161 1.042 46.144", "O 1.771 1.346 49.300", "O 3.421 5.028 47.169", "O 0.094 5.723 37.459", "O 1.648 3.226 46.354", "O 7.661 5.375 42.507", "O 4.466 0.261 39.248", "O 5.377 2.005 52.412", "O 2.149 6.691 41.854", "O 1.594 1.540 41.389", "O 5.851 7.245 42.909", "O 5.548 1.559 41.233", "O 5.809 2.084 43.763", "O 6.939 4.140 52.375", "O 3.507 7.540 48.016", "O 4.114 3.207 45.405", "O 4.997 5.633 51.344", "O 0.936 2.673 39.118", "O 4.155 6.293 37.184", "O 3.850 3.805 36.403", "O 7.491 2.660 48.171", "Fe 7.707 3.865 34.308"]}, "run_times": ["r²SCAN relaxation in our DFT code, 52 runs (163 to 326 atoms): 84 to 5,997 s each on 16 vCPUs (AMD EPYC).", "search of the dopant's sites with the learned potential PET-MAD (163 atoms): 491 s on 16 vCPUs (Intel Xeon).", "r²SCAN single point in our DFT code, 10 runs (2 to 326 atoms): 4 to 287 s each on 16 vCPUs (AMD EPYC, Intel Xeon).", "r²SCAN single point in our DFT code, 12 runs (163 to 327 atoms): 274 to 817 s each on 32 vCPUs (AMD EPYC).", "HSE06 single point in our DFT code, 3 runs (163 to 164 atoms): 118 to 404 s each on 32 vCPUs (AMD EPYC).", "HSE06 single point in our DFT code, 3 runs (163 to 164 atoms): 116 to 285 s each on 16 vCPUs (AMD EPYC).", "r²SCAN relaxation in our DFT code, 2 runs (327 atoms): 354 to 459 s each on 32 vCPUs (AMD EPYC).", "r²SCAN band edges of a bulk crystal in our DFT code, 2 runs (2 atoms): 4 to 5 s each on 16 vCPUs (AMD EPYC).", "HSE06 band edges of a bulk crystal in our DFT code (2 atoms): 6 s on 16 vCPUs (AMD EPYC)."]}